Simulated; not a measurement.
{"formula": "C15H18FeLiN", "space_group": "P-1", "property": "band gap", "method": {"name": "HSE06, without phonons or spin–orbit coupling, but for the values that name the coupling", "program": "dft", "known_error": "In our tests on crystals of molecules or rare-gas atoms, HSE06's gap was 2 to 4.6 eV narrower than our G₀W₀'s and 3.8 narrower than one measured band gap, though 0.3 above one edge of absorption."}, "notes": ["If this gap lies between the filled and the empty d levels of Fe, HSE06 may overstate it, since in pyrite it sets such levels over 1 eV farther apart than GW does (Zhang and Jiang, 2021, Front. Chem. 9, 747972).", "HSE06's band edges were sought on its k-mesh, at points where the ground state's bands lie at or near their edges, and where its own levels pointed to a narrower gap. So a place that symmetry doesn't fix is usually taken from those bands, and is only rough.", "Coordinates of k are in the reciprocal axes of the conventional cell."], "values": {"band_gap_eV": 4.69, "gap_type": "direct", "valence_top_at": "near k = (0.47, 0.37, −0.28)", "conduction_bottom_at": "near k = (0.47, 0.37, −0.28)", "least_direct_gap_eV": 4.69, "band_gap_with_spin_orbit_eV": 4.69}, "structure": {"cell": {"a": 7.289, "b": 9.165, "c": 9.719, "alpha": 95.27, "beta": 109.15, "gamma": 101.38}, "sites": [["Li", "2i", 0.064, 0.1141, 0.464], ["Fe", "2i", 0.3115, 0.2624, 0.7478], ["C", "2i", 0.0198, 0.2491, 0.727], ["C", "2i", 0.0409, 0.2142, 0.1857], ["C", "2i", 0.0371, 0.1037, 0.6708], ["C", "2i", 0.1225, 0.6506, 0.6908], ["C", "2i", 0.1507, 0.3003, 0.8773], ["C", "2i", 0.1875, 0.0675, 0.7944], ["C", "2i", 0.2539, 0.1853, 0.9204], ["C", "2i", 0.2591, 0.924, 0.7851], ["C", "2i", 0.3883, 0.6629, 0.1672], ["C", "2i", 0.3991, 0.9227, 0.6959], ["C", "2i", 0.4129, 0.9471, 0.2505], ["C", "2i", 0.4124, 0.3932, 0.6152], ["C", "2i", 0.4298, 0.2411, 0.5873], ["C", "2i", 0.4506, 0.7957, 0.2767], ["C", "2i", 0.4745, 0.5477, 0.2326], ["N", "2i", 0.0768, 0.7967, 0.7172], ["H", "2i", -0.0161, 0.5626, 0.6555], ["H", "2i", 0.0413, 0.7571, 0.9211], ["H", "2i", 0.0788, 0.6869, 0.3354], ["H", "2i", 0.0781, 0.1071, 0.164], ["H", "2i", 0.1787, 0.3026, 0.2384], ["H", "2i", 0.1695, 0.4058, 0.946], ["H", "2i", 0.1853, 0.6459, 0.6037], ["H", "2i", 0.2267, 0.624, 0.7908], ["H", "2i", 0.2998, 0.6554, 0.0521], ["H", "2i", 0.313, 0.9208, 0.5791], ["H", "2i", 0.3413, 0.9072, 0.8981], ["H", "2i", 0.3101, 0.9722, 0.305], ["H", "2i", 0.3677, 0.1895, 0.0266], ["H", "2i", 0.3318, 0.4531, 0.5344], ["H", "2i", 0.3326, 0.9411, 0.1322], ["H", "2i", 0.3693, 0.1669, 0.481], ["H", "2i", 0.4486, 0.8174, 0.7009], ["H", "2i", 0.46, 0.4368, 0.1756]], "relaxed_in": "r²SCAN+rVV10", "starting_structure": "a measured one from the Crystallography Open Database"}, "ground_state": {"method": "r²SCAN+rVV10", "program": "dft", "energy_above_hull_meV_per_atom": 184, "band_gap_eV": 3.05, "magnetic_order": "none"}, "notes_on_the_results": {"notes": ["The valence bands are as high at the zone-boundary point k = (−0.5, 0.5, 0.5), to within 0.01 eV.", "Spin–orbit coupling doesn't change the gap in r²SCAN on this structure, and so is taken not to change HSE06's.", "The remaining notes are on the crystal's structure and ground state.", "Its volume ends 6% smaller than in the measured structure from which it began. The calculation leaves out thermal and zero-point expansion."]}, "run_times": {"this_property": ["HSE06 single point with band energies (72 atoms, 12 k-points, bands at 8 k-points): 67 s on 16 vCPUs (Intel Xeon).", "r²SCAN single point, 2 runs (72 atoms): 11 s (18 k-points) and 37 s (80 k-points) on 16 vCPUs (Intel Xeon).", "r²SCAN single point with band energies, 2 runs (72 atoms, 18 k-points): 9 s (bands at 31 k-points) and 46 s (bands at 77 k-points) on 16 vCPUs.", "r²SCAN+SOC single point with band energies (72 atoms, 18 k-points, with a search for the band edges over many further k-points): 67 s on 16 vCPUs (Intel Xeon).", "Together these used 63 vCPU-minutes.", "Of these, the runs added for a study of the band edges with spin–orbit coupling (methods run: r²SCAN, r²SCAN+SOC) used 45 vCPU-minutes.", "A calculation may also rest on runs that weren't added for it."]}}